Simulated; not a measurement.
{"material": "Ge₀.₉₀₆₂₅Sn₀.₀₉₃₇₅/AlP₀.₆₂₅Sb₀.₃₇₅ on Ge(110)", "family": "junctions between semiconductors of different families", "design": {"substrate": "Ge", "face": "110", "first": "Ge0.90625Sn0.09375", "second": "AlP0.625Sb0.375"}, "junction": "Ge₀.₉₀₆₂₅Sn₀.₀₉₃₇₅/AlP₀.₆₂₅Sb₀.₃₇₅ on Ge(110)", "substrate": "Ge", "face": "110", "method": "VASP. Each layer is strained to the substrate's lattice and relaxed in r²SCAN+rVV10. Its band edges are HSE06's, plus the shift that spin–orbit coupling gives the valence edge in r²SCAN. A superlattice of the two, relaxed in r²SCAN, lines them up. An alloy's conduction edge is the centre of its lowest unfolded valley. Its valence edge comes from the centre of its cell's three top levels, split again by the standard three-band formula, with its parents' calculated splitting under this strain and the cell's own strength of spin–orbit coupling.", "check_against_measurements": {"summary": "Against 14 measured junctions between families, the barrier for holes missed by 0.38 eV on average and by up to 0.75. Ten have germanium or its tin alloy as one side, six of them from one laboratory, and all ten steps came out too large in size. Only two join a III–V to a II–VI, and both came out about 0.2 eV too small. The other two, with silicon and copper chloride, came out 0.6 eV too small, and silicon-rich layers were left out of these rules after that was seen. Ten were measured on (001), where the offset depends on the interface's make-up, and all were calculated on (110). Barriers for electrons missed by 0.34 on average, their changes were no better than predicting none, and the gaps weren't scored.", "properties": {"barrier for holes": {"bar": "missed, with values 0.38 eV off on average against a bar of 0.34, though its error in a change is 0.17 where predicting no change has 0.49", "least_change_taken_as_resolved": "0.65 eV"}}, "failed": {"barrier for electrons": "an error in a change of 0.34 eV, against a bar of 0.17 and 0.33 for predicting no change"}}, "limits": "The atoms are at rest and the interfaces abrupt. Each layer is taken as coherent and uniform, whether or not it could be grown so. This method's gaps are mostly too small, by up to about 0.3 eV in cubic III–V compounds, 0.5 in cubic II–VI ones and 0.9 in ZnO, so it can close a narrow gap that is really open. Real interfaces between families mix and dope each other, which is left out. Against the centre of the top levels in cells of 256 atoms, in r²SCAN without spin–orbit coupling, an alloy's valence edge was mostly within 0.04 eV, but up to 0.12 too low in alloys of very unlike anions, whose highest, partly localised level lay up to 0.18 above it. The small cell also mixes the valleys, so the conduction edge can lie 0.3 eV above the cell's lowest level, and is then uncertain by about 0.1.", "definition": "A barrier is the step in energy that a carrier meets in passing from the first layer into the second, as the mean of the superlattice's two interfaces. For electrons it is the second layer's conduction edge less the first's, and for holes the first layer's valence edge less the second's.", "barriers_eV": {"HSE06": {"electrons": -0.088, "holes": 0.971}, "HSE06 with spin–orbit coupling": {"electrons": -0.088, "holes": 0.976}}, "alignment_as_calculated": "of type II, with electrons in the second layer and holes in the first, whose edges lie 0.28 eV apart (within the method's error of touching), though its smaller barrier is near enough to zero for the method's error to change the type", "first_layer": {"material": "Ge0.90625Sn0.09375", "cell": "one special quasirandom structure of 32 atoms", "unstrained_a_by_Vegards_law_A": 5.733, "mean_strain_in_plane_percent": -1.45, "strain_along_growth_axis_percent": 0.89, "mean_tensile_stress_in_plane_GPa": -2.6, "mean_bond_lengths_A": {"Ge–Ge": 2.444, "Ge–Sn": 2.567, "Sn–Sn": 2.69}, "band_gap_eV": {"HSE06": 0.47, "HSE06 with spin–orbit coupling": 0.364}, "HSE06_valleys_above_conduction_edge_eV": {"L": [0.26, 0.24, 0.0, 0.0], "Γ": [0.1], "Δ": [0.43, 0.42, 0.24], "X": [0.59, 0.55, 0.3]}, "splitting_of_top_two_valence_bands_from_its_parents_under_this_strain_eV": 0.105, "small_cells_own_highest_level_above_the_valence_edge_eV": 0.015, "structure_before_relaxing": {"cell_A": [[7.99, 0.0, 0.0], [0.0, 11.3, 0.0], [0.0, 0.0, 8.179]], "symbols": ["Ge", "Ge", "Ge", "Ge", "Ge", "Ge", "Ge", "Ge", "Ge", "Ge", "Ge", "Ge", "Ge", "Ge", "Sn", "Ge", "Ge", "Ge", "Ge", "Ge", "Ge", "Ge", "Ge", "Ge", "Ge", "Ge", "Ge", "Ge", "Ge", "Sn", "Ge", "Sn"], "positions_A": [[0.0, 0.0, 1.022], [0.0, 1.412, 3.067], [1.998, 2.825, 3.067], [1.998, 4.238, 1.022], [0.0, 0.0, 5.112], [0.0, 1.412, 7.157], [1.998, 2.825, 7.157], [1.998, 4.238, 5.112], [0.0, 5.65, 1.022], [0.0, 7.062, 3.067], [1.998, 8.475, 3.067], [1.998, 9.888, 1.022], [0.0, 5.65, 5.112], [0.0, 7.062, 7.157], [1.998, 8.475, 7.157], [1.998, 9.888, 5.112], [3.995, 0.0, 1.022], [3.995, 1.412, 3.067], [5.993, 2.825, 3.067], [5.993, 4.238, 1.022], [3.995, 0.0, 5.112], [3.995, 1.412, 7.157], [5.993, 2.825, 7.157], [5.993, 4.238, 5.112], [3.995, 5.65, 1.022], [3.995, 7.062, 3.067], [5.993, 8.475, 3.067], [5.993, 9.888, 1.022], [3.995, 5.65, 5.112], [3.995, 7.062, 7.157], [5.993, 8.475, 7.157], [5.993, 9.888, 5.112]]}, "structure_after_relaxing": {"cell_A": [[7.99, 0.0, 0.0], [0.0, 11.3, 0.0], [0.0, 0.0, 8.18]], "symbols": ["Ge", "Ge", "Ge", "Ge", "Ge", "Ge", "Ge", "Ge", "Ge", "Ge", "Ge", "Ge", "Ge", "Ge", "Sn", "Ge", "Ge", "Ge", "Ge", "Ge", "Ge", "Ge", "Ge", "Ge", "Ge", "Ge", "Ge", "Ge", "Ge", "Sn", "Ge", "Sn"], "positions_A": [[-0.011, 0.052, 1.056], [-0.003, 1.447, 3.054], [1.979, 2.831, 3.053], [1.979, 4.2, 1.04], [0.062, 0.13, 5.084], [0.015, 1.431, 7.173], [1.997, 2.856, 7.173], [1.98, 4.207, 5.094], [0.001, 5.613, 1.039], [0.013, 7.032, 3.051], [1.994, 8.491, 3.062], [1.988, 9.978, 1.124], [-0.017, 5.637, 5.098], [-0.053, 6.958, 7.177], [1.92, 8.58, 7.149], [1.984, 9.989, 4.999], [4.013, 0.032, 1.042], [3.997, 1.452, 3.054], [6.009, 2.815, 3.067], [6.007, 4.185, 1.054], [3.931, 0.109, 5.095], [3.978, 1.428, 7.172], [5.991, 2.833, 7.157], [6.006, 4.185, 5.08], [3.988, 5.536, 1.125], [3.977, 7.027, 3.045], [5.991, 8.402, 2.983], [6.012, 9.895, 1.048], [4.006, 5.562, 5.003], [4.058, 6.947, 7.169], [6.083, 8.476, 7.259], [6.006, 9.884, 5.104]]}}, "second_layer": {"material": "AlP0.625Sb0.375", "cell": "one special quasirandom structure of 32 atoms", "unstrained_a_by_Vegards_law_A": 5.726, "mean_strain_in_plane_percent": -1.33, "strain_along_growth_axis_percent": 0.64, "mean_tensile_stress_in_plane_GPa": -1.9, "mean_bond_lengths_A": {"Al–P": 2.389, "Al–Sb": 2.601}, "band_gap_eV": {"HSE06": 1.353, "HSE06 with spin–orbit coupling": 1.252}, "HSE06_valleys_above_conduction_edge_eV": {"X": [0.17, 0.17, 0.0], "Δ": [0.28, 0.28, 0.13], "L": [1.14, 1.14, 0.94, 0.93], "Γ": [1.45]}, "splitting_of_top_two_valence_bands_from_its_parents_under_this_strain_eV": 0.103, "small_cells_own_highest_level_above_the_valence_edge_eV": 0.075, "structure_before_relaxing": {"cell_A": [[7.99, 0.0, 0.0], [0.0, 11.3, 0.0], [0.0, 0.0, 8.163]], "symbols": ["Al", "P", "Al", "P", "Al", "P", "Al", "P", "Al", "P", "Al", "P", "Al", "P", "Al", "Sb", "Al", "P", "Al", "P", "Al", "P", "Al", "Sb", "Al", "Sb", "Al", "Sb", "Al", "Sb", "Al", "Sb"], "positions_A": [[0.0, 0.0, 1.02], [0.0, 1.412, 3.061], [1.998, 2.825, 3.061], [1.998, 4.238, 1.02], [0.0, 0.0, 5.102], [0.0, 1.412, 7.143], [1.998, 2.825, 7.143], [1.998, 4.238, 5.102], [0.0, 5.65, 1.02], [0.0, 7.062, 3.061], [1.998, 8.475, 3.061], [1.998, 9.888, 1.02], [0.0, 5.65, 5.102], [0.0, 7.062, 7.143], [1.998, 8.475, 7.143], [1.998, 9.888, 5.102], [3.995, 0.0, 1.02], [3.995, 1.412, 3.061], [5.993, 2.825, 3.061], [5.993, 4.238, 1.02], [3.995, 0.0, 5.102], [3.995, 1.412, 7.143], [5.993, 2.825, 7.143], [5.993, 4.238, 5.102], [3.995, 5.65, 1.02], [3.995, 7.062, 3.061], [5.993, 8.475, 3.061], [5.993, 9.888, 1.02], [3.995, 5.65, 5.102], [3.995, 7.062, 7.143], [5.993, 8.475, 7.143], [5.993, 9.888, 5.102]]}, "structure_after_relaxing": {"cell_A": [[7.99, 0.0, 0.0], [0.0, 11.3, 0.0], [0.0, 0.0, 8.15]], "symbols": ["Al", "P", "Al", "P", "Al", "P", "Al", "P", "Al", "P", "Al", "P", "Al", "P", "Al", "Sb", "Al", "P", "Al", "P", "Al", "P", "Al", "Sb", "Al", "Sb", "Al", "Sb", "Al", "Sb", "Al", "Sb"], "positions_A": [[0.131, 0.17, 1.019], [0.041, 1.491, 3.005], [1.972, 2.861, 3.04], [1.953, 4.144, 1.019], [0.01, 0.331, 5.094], [0.041, 1.491, 7.182], [1.972, 2.861, 7.147], [1.915, 4.123, 5.094], [0.025, 5.572, 1.019], [0.079, 6.957, 3.007], [1.855, 8.528, 2.886], [1.938, 9.978, 1.019], [0.159, 5.72, 5.094], [0.079, 6.957, 7.18], [1.854, 8.528, 7.302], [1.958, 9.944, 5.094], [3.832, 0.109, 1.019], [3.946, 1.49, 3.005], [6.008, 2.728, 2.901], [6.055, 4.151, 1.019], [3.984, 0.265, 5.094], [3.946, 1.49, 7.182], [6.008, 2.728, 7.286], [6.029, 4.165, 5.094], [4.0, 5.333, 1.019], [3.954, 6.992, 3.002], [6.169, 8.348, 3.055], [6.017, 9.952, 1.019], [3.798, 5.491, 5.094], [3.954, 6.992, 7.185], [6.169, 8.348, 7.132], [6.034, 9.959, 5.094]]}}, "superlattice_before_relaxing": {"cell_A": [[7.99, 0.0, 0.0], [0.0, 11.3, 0.0], [0.0, 0.0, 32.66]], "symbols": ["Ge", "Ge", "Ge", "Ge", "Ge", "Ge", "Ge", "Ge", "Ge", "Ge", "Ge", "Ge", "Ge", "Ge", "Sn", "Ge", "Ge", "Ge", "Ge", "Ge", "Ge", "Ge", "Ge", "Ge", "Ge", "Ge", "Ge", "Ge", "Ge", "Sn", "Ge", "Sn", "Ge", "Ge", "Ge", "Ge", "Ge", "Ge", "Ge", "Ge", "Ge", "Ge", "Ge", "Ge", "Ge", "Ge", "Sn", "Ge", "Ge", "Ge", "Ge", "Ge", "Ge", "Ge", "Ge", "Ge", "Ge", "Ge", "Ge", "Ge", "Ge", "Sn", "Ge", "Sn", "Al", "P", "Al", "P", "Al", "P", "Al", "P", "Al", "P", "Al", "P", "Al", "P", "Al", "Sb", "Al", "P", "Al", "P", "Al", "P", "Al", "Sb", "Al", "Sb", "Al", "Sb", "Al", "Sb", "Al", "Sb", "Al", "P", "Al", "P", "Al", "P", "Al", "P", "Al", "P", "Al", "P", "Al", "P", "Al", "Sb", "Al", "P", "Al", "P", "Al", "P", "Al", "Sb", "Al", "Sb", "Al", "Sb", "Al", "Sb", "Al", "Sb"], "positions_A": [[7.979, 0.052, 1.056], [7.987, 1.447, 3.054], [1.979, 2.831, 3.053], [1.979, 4.2, 1.04], [0.062, 0.13, 5.084], [0.015, 1.431, 7.173], [1.997, 2.856, 7.173], [1.98, 4.207, 5.094], [0.001, 5.613, 1.039], [0.013, 7.032, 3.051], [1.994, 8.491, 3.062], [1.988, 9.978, 1.124], [7.973, 5.637, 5.098], [7.937, 6.958, 7.177], [1.92, 8.58, 7.149], [1.984, 9.989, 4.999], [4.013, 0.032, 1.042], [3.997, 1.452, 3.054], [6.009, 2.815, 3.067], [6.007, 4.185, 1.054], [3.931, 0.109, 5.095], [3.978, 1.428, 7.172], [5.991, 2.833, 7.157], [6.006, 4.185, 5.08], [3.988, 5.536, 1.125], [3.977, 7.027, 3.045], [5.991, 8.402, 2.983], [6.012, 9.895, 1.048], [4.006, 5.562, 5.003], [4.058, 6.947, 7.169], [6.083, 8.476, 7.259], [6.006, 9.884, 5.104], [7.979, 0.052, 9.237], [7.987, 1.447, 11.234], [1.979, 2.831, 11.233], [1.979, 4.2, 9.221], [0.062, 0.13, 13.264], [0.015, 1.431, 15.353], [1.997, 2.856, 15.353], [1.98, 4.207, 13.274], [0.001, 5.613, 9.219], [0.013, 7.032, 11.231], [1.994, 8.491, 11.242], [1.988, 9.978, 9.305], [7.973, 5.637, 13.278], [7.937, 6.958, 15.357], [1.92, 8.58, 15.329], [1.984, 9.989, 13.179], [4.013, 0.032, 9.222], [3.997, 1.452, 11.234], [6.009, 2.815, 11.247], [6.007, 4.185, 9.234], [3.931, 0.109, 13.276], [3.978, 1.428, 15.352], [5.991, 2.833, 15.338], [6.006, 4.185, 13.26], [3.988, 5.536, 9.305], [3.977, 7.027, 11.225], [5.991, 8.402, 11.163], [6.012, 9.895, 9.228], [4.006, 5.562, 13.183], [4.058, 6.947, 15.349], [6.083, 8.476, 15.439], [6.006, 9.884, 13.284], [0.131, 0.17, 17.379], [0.041, 1.491, 19.365], [1.972, 2.861, 19.4], [1.953, 4.144, 17.379], [0.01, 0.331, 21.454], [0.041, 1.491, 23.543], [1.972, 2.861, 23.508], [1.915, 4.123, 21.454], [0.025, 5.572, 17.379], [0.079, 6.957, 19.368], [1.855, 8.528, 19.246], [1.938, 9.978, 17.379], [0.159, 5.72, 21.454], [0.079, 6.957, 23.54], [1.854, 8.528, 23.662], [1.958, 9.944, 21.454], [3.832, 0.109, 17.379], [3.946, 1.49, 19.366], [6.008, 2.728, 19.262], [6.055, 4.151, 17.379], [3.984, 0.265, 21.454], [3.946, 1.49, 23.543], [6.008, 2.728, 23.647], [6.029, 4.165, 21.454], [4.0, 5.333, 17.379], [3.954, 6.992, 19.363], [6.169, 8.348, 19.415], [6.017, 9.952, 17.379], [3.798, 5.491, 21.454], [3.954, 6.992, 23.546], [6.169, 8.348, 23.493], [6.034, 9.959, 21.454], [0.131, 0.17, 25.529], [0.041, 1.491, 27.515], [1.972, 2.861, 27.55], [1.953, 4.144, 25.529], [0.01, 0.331, 29.604], [0.041, 1.491, 31.693], [1.972, 2.861, 31.658], [1.915, 4.123, 29.604], [0.025, 5.572, 25.529], [0.079, 6.957, 27.518], [1.855, 8.528, 27.396], [1.938, 9.978, 25.529], [0.159, 5.72, 29.604], [0.079, 6.957, 31.69], [1.854, 8.528, 31.812], [1.958, 9.944, 29.604], [3.832, 0.109, 25.529], [3.946, 1.49, 27.516], [6.008, 2.728, 27.412], [6.055, 4.151, 25.529], [3.984, 0.265, 29.604], [3.946, 1.49, 31.693], [6.008, 2.728, 31.797], [6.029, 4.165, 29.604], [4.0, 5.333, 25.529], [3.954, 6.992, 27.513], [6.169, 8.348, 27.565], [6.017, 9.952, 25.529], [3.798, 5.491, 29.604], [3.954, 6.992, 31.696], [6.169, 8.348, 31.643], [6.034, 9.959, 29.604]]}, "superlattice_after_relaxing": {"cell_A": [[7.99, 0.0, 0.0], [0.0, 11.3, 0.0], [0.0, 0.0, 32.66]], "symbols": ["Ge", "Ge", "Ge", "Ge", "Ge", "Ge", "Ge", "Ge", "Ge", "Ge", "Ge", "Ge", "Ge", "Ge", "Sn", "Ge", "Ge", "Ge", "Ge", "Ge", "Ge", "Ge", "Ge", "Ge", "Ge", "Ge", "Ge", "Ge", "Ge", "Sn", "Ge", "Sn", "Ge", "Ge", "Ge", "Ge", "Ge", "Ge", "Ge", "Ge", "Ge", "Ge", "Ge", "Ge", "Ge", "Ge", "Sn", "Ge", "Ge", "Ge", "Ge", "Ge", "Ge", "Ge", "Ge", "Ge", "Ge", "Ge", "Ge", "Ge", "Ge", "Sn", "Ge", "Sn", "Al", "P", "Al", "P", "Al", "P", "Al", "P", "Al", "P", "Al", "P", "Al", "P", "Al", "Sb", "Al", "P", "Al", "P", "Al", "P", "Al", "Sb", "Al", "Sb", "Al", "Sb", "Al", "Sb", "Al", "Sb", "Al", "P", "Al", "P", "Al", "P", "Al", "P", "Al", "P", "Al", "P", "Al", "P", "Al", "Sb", "Al", "P", "Al", "P", "Al", "P", "Al", "Sb", "Al", "Sb", "Al", "Sb", "Al", "Sb", "Al", "Sb"], "positions_A": [[7.999, 0.074, 1.052], [7.994, 1.542, 3.017], [1.976, 2.936, 3.03], [1.992, 4.231, 0.974], [0.059, 0.226, 5.055], [0.018, 1.528, 7.148], [1.996, 2.956, 7.161], [1.982, 4.298, 5.079], [0.022, 5.669, 1.015], [0.011, 7.146, 3.008], [1.994, 8.603, 3.054], [1.969, 9.938, 1.005], [7.969, 5.726, 5.057], [7.942, 7.045, 7.148], [1.924, 8.676, 7.149], [1.984, 10.09, 4.995], [3.983, 0.038, 0.98], [3.99, 1.54, 2.982], [6.013, 2.918, 3.067], [6.002, 4.253, 1.043], [3.935, 0.21, 5.052], [3.977, 1.525, 7.144], [5.993, 2.927, 7.17], [6.004, 4.263, 5.092], [3.98, 5.593, 1.184], [3.977, 7.14, 3.049], [5.987, 8.526, 2.966], [6.019, 9.936, 0.97], [4.01, 5.653, 4.984], [4.057, 7.033, 7.148], [6.084, 8.561, 7.245], [6.006, 9.977, 5.099], [7.98, 0.151, 9.211], [7.984, 1.525, 11.225], [1.979, 2.905, 11.24], [1.977, 4.282, 9.224], [0.062, 0.211, 13.26], [0.042, 1.477, 15.357], [1.985, 2.93, 15.304], [1.989, 4.328, 13.25], [0.004, 5.707, 9.206], [0.009, 7.134, 11.218], [1.995, 8.587, 11.253], [1.987, 10.076, 9.311], [7.988, 5.747, 13.272], [7.968, 6.932, 15.428], [1.932, 8.61, 15.35], [1.989, 10.075, 13.213], [4.013, 0.13, 9.204], [4.003, 1.535, 11.237], [6.013, 2.91, 11.268], [6.008, 4.276, 9.246], [3.929, 0.213, 13.304], [3.948, 1.477, 15.421], [6.001, 2.846, 15.29], [5.999, 4.308, 13.271], [3.985, 5.624, 9.28], [3.981, 7.135, 11.175], [5.991, 8.512, 11.128], [6.015, 9.996, 9.198], [3.996, 5.694, 13.126], [4.035, 6.897, 15.384], [6.082, 8.4, 15.301], [5.997, 9.967, 13.263], [0.125, 0.13, 17.444], [0.033, 1.417, 19.434], [1.972, 2.771, 19.429], [1.951, 4.079, 17.413], [0.009, 0.237, 21.497], [0.039, 1.408, 23.57], [1.974, 2.774, 23.522], [1.917, 4.043, 21.476], [0.004, 5.479, 17.445], [0.084, 6.856, 19.431], [1.852, 8.425, 19.27], [1.949, 9.969, 17.491], [0.163, 5.636, 21.503], [0.078, 6.88, 23.569], [1.856, 8.443, 23.671], [1.96, 9.854, 21.469], [3.846, 0.067, 17.497], [3.954, 1.425, 19.462], [6.007, 2.635, 19.263], [6.049, 4.04, 17.356], [3.984, 0.175, 21.509], [3.949, 1.408, 23.573], [6.008, 2.65, 23.638], [6.03, 4.097, 21.445], [4.006, 5.24, 17.359], [3.951, 6.892, 19.356], [6.172, 8.228, 19.43], [6.019, 9.88, 17.426], [3.796, 5.413, 21.47], [3.956, 6.912, 23.566], [6.169, 8.268, 23.502], [6.032, 9.868, 21.454], [0.129, 0.08, 25.548], [0.042, 1.418, 27.519], [1.972, 2.786, 27.537], [1.955, 4.071, 25.528], [-0.0, 0.264, 29.611], [0.01, 1.414, 31.721], [1.984, 2.764, 31.645], [1.91, 4.028, 29.595], [0.023, 5.489, 25.54], [0.08, 6.87, 27.521], [1.853, 8.441, 27.385], [1.94, 9.894, 25.528], [0.148, 5.628, 29.598], [0.039, 6.943, 31.634], [1.84, 8.45, 31.747], [1.949, 9.884, 29.561], [3.834, 0.022, 25.542], [3.945, 1.417, 27.504], [6.008, 2.644, 27.389], [6.052, 4.075, 25.518], [3.991, 0.176, 29.57], [3.974, 1.399, 31.648], [5.99, 2.677, 31.805], [6.038, 4.062, 29.584], [4.0, 5.259, 25.556], [3.949, 6.898, 27.567], [6.169, 8.252, 27.587], [6.015, 9.859, 25.549], [3.809, 5.375, 29.659], [3.986, 6.996, 31.682], [6.177, 8.405, 31.735], [6.039, 9.887, 29.606]]}, "run_times": ["r²SCAN+rVV10 relaxation of a strained layer in VASP, 2 runs (32 atoms): 1,287 to 1,775 s each on 16 vCPUs (AMD EPYC).", "r²SCAN and HSE06 levels of a strained layer in VASP, 2 runs (32 atoms): 623 to 3,735 s each on 16 vCPUs (AMD EPYC).", "r²SCAN levels of a strained layer, without and with spin–orbit coupling, in VASP, 2 runs (32 atoms): 279 to 1,237 s each on 16 vCPUs (AMD EPYC).", "r²SCAN relaxation of the superlattice in VASP (128 atoms): 1,342 s on 60 vCPUs (Intel Xeon)."]}